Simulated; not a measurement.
{"material": "amorphous SiO₂/largely crystalline HfO₂ with an oxide layer of 75% Tl and 25% Lu", "family": "dipole layers between amorphous silica and largely crystalline hafnia", "design": {"dopant": "Tl", "codopant": "Lu", "share": 25}, "added_cations_1e14_per_cm2": {"Lu": 1.81, "Tl": 5.44}, "method": "Learned potentials made this structure. NEP89 quenched the two films, and PET-MAD relaxed them, and then, with every mass set to 25 u, melted the middle of the stack at 5000 K, held it at 3200 K for 4.5 ps, cooled it to 1400 K in 9 ps and then to 100 K, and relaxed it. r²SCAN at 500 eV (PAW, Γ point, dipole correction) then relaxed it for up to 12 steps, towards 0.12 eV/Å. Atoms tagged 0 stayed where the potentials put them, and those tagged 2 moved as one body. The undoped stacks' and crystalline oxides' values were calculated beforehand in the DFT code, with the same PAW files. A threshold shift is the vacuum step of a blank, which is the same stack with a layer of HfO₂, less this stack's.", "check_against_measurements": "This method missed its check: for six elements, differences between mean shifts were 0.32 V off, where 0.25 was allowed and predicting no change gives 0.44. That supports a large change's direction, and not its size. The other quantities are unchecked. No measured shift was compared for Lu. No measured shift was compared for Tl.", "limits": "There is no silicon channel, gate metal or fixed charge, and the layer was put at the interface by hand. The potentials have no explicit long-range electrostatics. PET-MAD's energies favour large dipoles more than r²SCAN's do, so it probably exaggerates differences between layers. The slab's free faces can set its gap. The melt's height is fixed by an assumed volume for each oxide, which the added thickness mostly repeats.", "note": "This is one small glass. Its step scatters from glass to glass by 0.6 to 1.2 V, depending on the layer, so only the mean of many is a prediction. A state's shares are as the DFT code divides it among the atoms, and another division would give other shares.", "zero_of_the_shifts": "The blank only adds HfO₂ to HfO₂, which should shift nothing, yet its vacuum step lies 0.26 ± 0.05 V from that of the stack with no layer, for an unknown cause. So the zero of these shifts is unsure by about that much, and those from the blank were mostly more negative than the measured ones.", "threshold_shift_of_all_cells_V": {"mean": -0.872, "standard_error": 0.071, "cells": 125, "mean_from_the_stack_with_no_layer": -0.607}, "r2SCAN": {"vacuum_step_hafnia_less_silica_eV": -0.677, "slab_gap_eV": 3.266, "highest_filled_state_shares": {"Si": 0.01, "O": 0.64, "Hf": 0.02, "Tl": 0.31, "Lu": 0.01}, "lowest_empty_state_shares": {"Si": 0.02, "O": 0.34, "Hf": 0.04, "Tl": 0.59, "Lu": 0.0}, "threshold_shift_V": -0.571, "largest_force_left_eV_per_angstrom": 0.089, "dopants": {"Lu": {"effective_coordination_number": 4.92, "oxygen_bond_angstrom": 2.173, "share_of_its_oxygens_on_Si": 0.56, "share_of_its_oxygens_on_Hf": 0.44}, "Tl": {"effective_coordination_number": 3.96, "oxygen_bond_angstrom": 2.682, "share_of_its_oxygens_on_Si": 0.62, "share_of_its_oxygens_on_Hf": 0.43}}, "Si_O_Si_bridges": 44, "oxygens_on_one_Si": 8, "O_O_bonds": 0}, "structure_from_the_learned_potentials": {"cell_angstrom": [10.5, 10.5, 29.0], "elements": "Si O O O O O O Si O Si O O Si O Si Si O O O O O O O Si O Si Si Si O Si O O Si O Si O O O Si Si O O O O O O Si Si O O O O O O Si Si O O O O O Si Si O O O O Si O Si O Si Hf O O Hf O O Hf Hf Hf O O Hf O O Hf O O O O O O Hf Hf O O Hf O O O O O O O O Hf O O Hf O O Hf Hf O O Hf O O O O O O Hf O Hf O O O Hf O O O Hf Hf Hf Hf O O O O O Hf Hf Tl Tl O Tl O O Tl Tl Lu O O Lu O Tl", "tags": "11101010101011101001100101010110001111101001011000011100110100110100000121111222111222112121221211121112111222122122121122212111121221212121222211111111111111", "positions_angstrom": [[4.379, 2.925, 13.365], [3.778, 6.846, 9.981], [7.491, 2.079, 12.592], [4.388, 4.452, 6.158], [9.102, 6.406, 11.376], [7.135, 4.186, 6.091], [1.246, 2.058, 12.501], [8.097, 5.47, 6.467], [3.911, 1.449, 13.824], [2.338, 1.19, 5.902], [6.154, 1.47, 9.888], [5.652, 2.505, 7.536], [5.332, 7.365, 9.741], [6.659, 6.46, 10.072], [8.181, 3.246, 11.732], [0.326, 8.301, 8.528], [10.129, 8.777, 12.224], [5.387, 7.601, 8.136], [7.51, 8.94, 7.069], [4.671, 9.445, 13.518], [9.94, 6.338, 13.884], [2.685, 3.723, 7.87], [7.8, 0.941, 7.66], [0.576, 2.832, 11.19], [9.202, 10.196, 5.514], [4.621, 0.23, 14.644], [0.176, 9.542, 5.845], [8.709, 5.991, 12.907], [9.549, 5.746, 5.766], [4.686, 1.719, 10.627], [8.512, 4.354, 12.883], [5.148, 8.707, 5.874], [6.307, 1.23, 8.307], [0.181, 9.492, 7.459], [2.45, 7.707, 10.436], [3.051, 3.873, 13.5], [9.721, 8.217, 9.674], [5.458, 8.546, 10.914], [7.299, 5.156, 9.26], [5.132, 10.328, 6.13], [5.592, 3.518, 14.225], [1.743, 5.409, 5.93], [5.978, 4.854, 8.372], [0.913, 4.293, 11.877], [0.517, 6.892, 7.737], [3.588, 1.965, 9.488], [1.471, 3.562, 13.276], [0.481, 6.482, 6.163], [0.49, 7.967, 5.378], [2.345, 2.781, 5.445], [3.814, 0.568, 5.585], [2.971, 8.623, 11.688], [1.812, 8.576, 9.219], [9.5, 2.543, 11.07], [2.765, 4.144, 6.3], [6.256, 7.944, 6.805], [7.556, 4.039, 10.41], [0.659, 3.747, 14.638], [8.501, 5.274, 8.042], [4.336, 0.338, 11.335], [6.557, 0.323, 5.467], [7.849, 10.387, 6.398], [4.4, 9.36, 11.912], [1.169, 6.914, 11.019], [1.267, 0.123, 5.273], [1.096, 2.528, 9.693], [5.297, 0.058, 7.756], [2.272, 2.344, 8.616], [1.971, 1.234, 7.486], [5.749, 4.013, 6.982], [7.004, 6.656, 6.187], [10.166, 7.598, 11.154], [10.026, 2.12, 23.292], [7.171, 9.14, 17.917], [7.486, 5.657, 18.248], [0.627, 5.503, 19.478], [7.132, 2.176, 18.002], [3.628, 3.869, 23.718], [2.186, 7.368, 22.197], [4.776, 5.617, 23.285], [3.368, 3.858, 18.423], [1.574, 0.362, 20.029], [4.72, 7.325, 19.933], [10.024, 5.619, 23.3], [6.026, 5.618, 21.7], [6.068, 0.367, 23.666], [0.72, 2.212, 19.583], [2.026, 2.139, 18.03], [8.876, 7.371, 23.727], [7.169, 0.372, 19.98], [8.88, 0.376, 23.727], [2.002, 7.342, 20.054], [8.877, 3.868, 23.722], [4.775, 9.115, 23.29], [0.735, 9.012, 19.558], [0.776, 9.113, 21.715], [4.607, 0.346, 19.613], [8.524, 3.77, 18.346], [7.214, 7.458, 20.029], [0.819, 3.871, 23.665], [10.047, 7.22, 19.474], [4.734, 2.885, 11.738], [8.962, 7.134, 16.405], [3.304, 9.116, 21.903], [2.15, 5.613, 18.076], [8.25, 3.871, 16.131], [3.362, 7.323, 18.496], [8.555, 2.121, 21.903], [0.82, 0.37, 23.665], [7.441, 7.37, 22.193], [7.206, 3.824, 20.025], [3.628, 7.368, 23.717], [10.027, 9.119, 23.302], [5.958, 5.62, 19.603], [8.554, 9.122, 21.916], [3.3, 5.618, 21.901], [8.274, 0.454, 17.834], [0.782, 2.118, 21.709], [4.707, 3.863, 19.875], [4.531, 8.936, 17.979], [0.774, 5.622, 21.713], [3.306, 2.117, 21.908], [6.069, 3.874, 23.665], [5.821, 2.077, 19.546], [3.628, 0.366, 23.721], [5.868, 9.135, 19.551], [9.666, 1.868, 18.397], [3.667, 0.003, 15.941], [10.144, 4.944, 17.764], [7.442, 0.371, 22.199], [9.947, 3.871, 19.936], [8.553, 5.621, 21.912], [6.068, 7.364, 23.661], [8.487, 7.578, 18.231], [7.439, 3.871, 22.193], [3.424, 0.29, 17.904], [4.775, 2.118, 23.297], [8.656, 0.833, 15.964], [6.029, 2.124, 21.715], [4.486, 2.203, 17.901], [0.818, 7.37, 23.675], [6.029, 9.114, 21.708], [2.19, 3.867, 22.192], [2.191, 0.367, 22.194], [8.063, 8.814, 14.639], [1.081, 8.302, 14.052], [2.061, 9.065, 18.071], [5.196, 5.95, 12.712], [9.653, 9.53, 18.465], [2.021, 3.855, 20.015], [8.24, 10.341, 11.359], [0.656, 1.255, 15.611], [7.348, 2.28, 14.804], [6.111, 0.593, 15.052], [4.612, 5.602, 18.002], [9.851, 5.183, 15.691], [7.338, 6.645, 13.422], [6.271, 5.725, 15.84]]}, "structure_after_r2SCAN": {"cell_angstrom": [10.5, 10.5, 29.0], "elements": "Si O O O O O O Si O Si O O Si O Si Si O O O O O O O Si O Si Si Si O Si O O Si O Si O O O Si Si O O O O O O Si Si O O O O O O Si Si O O O O O Si Si O O O O Si O Si O Si Hf O O Hf O O Hf Hf Hf O O Hf O O Hf O O O O O O Hf Hf O O Hf O O O O O O O O Hf O O Hf O O Hf Hf O O Hf O O O O O O Hf O Hf O O O Hf O O O Hf Hf Hf Hf O O O O O Hf Hf Tl Tl O Tl O O Tl Tl Lu O O Lu O Tl", "tags": "11101010101011101001100101010110001111101001011000011100110100110100000121111222111222112121221211121112111222122122121122212111121221212121222211111111111111", "positions_angstrom": [[4.368, 2.696, 13.387], [3.769, 6.731, 9.902], [7.438, 1.859, 12.497], [4.388, 4.452, 6.158], [9.142, 6.156, 11.168], [7.135, 4.186, 6.091], [1.304, 1.851, 12.324], [8.097, 5.47, 6.467], [3.842, 1.23, 13.815], [2.338, 1.19, 5.902], [6.133, 1.403, 9.889], [5.652, 2.505, 7.536], [5.323, 7.266, 9.711], [6.658, 6.385, 10.073], [8.135, 3.027, 11.642], [0.326, 8.301, 8.528], [10.098, 8.504, 12.214], [5.387, 7.601, 8.136], [7.51, 8.94, 7.069], [4.622, 9.251, 13.423], [9.966, 6.049, 13.673], [2.685, 3.723, 7.87], [7.8, 0.941, 7.66], [0.534, 2.681, 11.11], [9.202, 10.196, 5.514], [4.526, -0.04, 14.598], [0.176, 9.542, 5.845], [8.719, 5.762, 12.705], [9.549, 5.746, 5.766], [4.658, 1.606, 10.618], [8.504, 4.133, 12.767], [5.148, 8.707, 5.874], [6.307, 1.23, 8.307], [0.181, 9.492, 7.459], [2.44, 7.589, 10.351], [3.059, 3.682, 13.467], [9.712, 8.178, 9.656], [5.425, 8.44, 10.872], [7.318, 5.095, 9.264], [5.132, 10.328, 6.13], [5.576, 3.222, 14.28], [1.743, 5.409, 5.93], [5.978, 4.854, 8.372], [0.892, 4.113, 11.841], [0.517, 6.892, 7.737], [3.564, 1.965, 9.508], [1.506, 3.311, 13.171], [0.481, 6.482, 6.163], [0.49, 7.967, 5.378], [2.345, 2.781, 5.445], [3.814, 0.568, 5.585], [2.922, 8.476, 11.628], [1.821, 8.55, 9.196], [9.47, 2.331, 11.009], [2.765, 4.144, 6.3], [6.256, 7.944, 6.805], [7.536, 3.885, 10.332], [0.679, 3.383, 14.524], [8.501, 5.274, 8.042], [4.263, 0.199, 11.244], [6.557, 0.323, 5.467], [7.849, 10.387, 6.398], [4.338, 9.229, 11.836], [1.164, 6.747, 10.86], [1.267, 0.123, 5.273], [1.026, 2.499, 9.596], [5.297, 0.058, 7.756], [2.272, 2.344, 8.616], [1.971, 1.234, 7.486], [5.749, 4.013, 6.982], [7.004, 6.656, 6.187], [10.164, 7.407, 11.066], [10.149, 1.608, 22.969], [7.23, 8.643, 17.617], [7.554, 5.178, 17.969], [0.736, 5.014, 19.174], [7.183, 1.7, 17.68], [3.751, 3.357, 23.396], [2.309, 6.855, 21.874], [4.9, 5.105, 22.962], [3.45, 3.365, 18.09], [1.783, -0.146, 19.615], [4.813, 6.818, 19.595], [10.147, 5.107, 22.977], [6.149, 5.106, 21.377], [6.191, -0.145, 23.343], [0.803, 1.731, 19.272], [2.04, 1.704, 17.687], [8.999, 6.858, 23.404], [7.274, -0.12, 19.652], [9.003, -0.136, 23.404], [2.112, 6.824, 19.742], [9.0, 3.356, 23.399], [4.898, 8.602, 22.967], [0.815, 8.48, 19.25], [0.899, 8.6, 21.392], [4.697, -0.156, 19.408], [8.605, 3.281, 18.077], [7.308, 6.97, 19.729], [0.942, 3.359, 23.342], [10.145, 6.728, 19.21], [4.748, 2.712, 11.776], [8.967, 6.741, 16.134], [3.427, 8.604, 21.58], [2.227, 5.114, 17.752], [8.288, 3.45, 15.924], [3.437, 6.82, 18.166], [8.678, 1.608, 21.58], [0.943, -0.143, 23.342], [7.564, 6.857, 21.87], [7.305, 3.314, 19.721], [3.751, 6.855, 23.394], [10.15, 8.606, 22.979], [6.028, 5.118, 19.292], [8.677, 8.609, 21.593], [3.423, 5.106, 21.578], [8.332, -0.034, 17.575], [0.906, 1.606, 21.386], [4.801, 3.379, 19.546], [4.562, 8.492, 17.716], [0.897, 5.11, 21.39], [3.43, 1.604, 21.585], [6.192, 3.362, 23.342], [5.896, 1.581, 19.246], [3.752, -0.147, 23.398], [5.937, 8.64, 19.244], [9.715, 1.366, 18.147], [3.508, -0.389, 15.799], [10.181, 4.54, 17.498], [7.565, -0.142, 21.876], [10.062, 3.381, 19.633], [8.676, 5.108, 21.589], [6.191, 6.852, 23.338], [8.572, 7.112, 17.991], [7.562, 3.358, 21.87], [3.385, -0.199, 17.804], [4.898, 1.605, 22.974], [8.7, 0.382, 15.704], [6.152, 1.612, 21.392], [4.514, 1.652, 17.673], [0.941, 6.858, 23.352], [6.152, 8.601, 21.385], [2.313, 3.355, 21.869], [2.314, -0.146, 21.871], [7.949, 8.514, 14.511], [1.073, 7.916, 14.032], [2.082, 8.475, 17.739], [5.129, 5.818, 12.655], [9.715, 9.039, 18.215], [2.131, 3.352, 19.695], [8.133, 10.037, 11.363], [0.734, 0.841, 15.348], [7.333, 1.892, 14.74], [6.013, 0.283, 15.042], [4.697, 5.099, 17.667], [9.82, 4.812, 15.445], [7.342, 6.444, 13.13], [6.339, 5.411, 15.64]]}, "run_times": ["melt and quench of 2 cells with the learned potential PET-MAD, 64 runs (158 atoms): 1,978 to 5,809 s each on 4 vCPUs (AMD EPYC, Intel Xeon).", "r²SCAN relaxation, 126 runs (158 atoms): 113 to 1,008 s each on 16 vCPUs (AMD EPYC, Intel Xeon).", "HSE06 single point, 3 runs (158 atoms): 393 to 486 s each on 16 vCPUs (AMD EPYC)."]}